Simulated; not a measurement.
{"formula": "Zr3Co2Au3", "space_group": "P-62m", "property": "magnetic ground state among collinear orders", "method": {"name": "r²SCAN", "program": "dft", "known_error": "On metals of V to Ni other than oxides and halides in our tests, it told rightly whether a magnet has a net moment or is an antiferromagnet in 82 of 96, made strong magnets' net moments 14% too large on average, and gave moments to 13 of 22 that have no magnetic order. Its competing phases and elements may have used any of our builds. Put on one zero, their energies agreed within 0.13 meV per atom in nine of ten, but about one magnetic run in fifty ended in another state."}, "notes": ["The moments are spins alone, and a site's is that within a sphere whose radius is about 0.4 of its atom's shortest bond.", "The values with spin–orbit coupling rest on a further run, with no atom moved and the spins started along c. All the others leave it out.", "r²SCAN puts the magnetic metals Cr, Fe and Co too low in energy beside many of their compounds, so one that has been made can seem unstable, most of all where that element is among its competing phases.", "Plain r²SCAN's moments in the antiferromagnetic metals that we tested were about right where the measured ones are large, but 1 to 2 μB too high where those are about 2 μB or less. Plain r²SCAN also gives moments, small or large, to many metals that have no magnetic order."], "caution": "Some of these results are doubtful; see the notes after them.", "structure": {"cell": {"a": 7.027, "c": 3.236}, "sites": [["Zr", "3f", 0.4175, 0, 0], ["Co", "2d", "1/3", "2/3", 0.5], ["Au", "3g", 0.7656, 0, 0.5]], "relaxed_in": "r²SCAN", "starting_structure": "a guess, made by putting other elements into a known structure and scaling its cell"}, "values": {"magnetic_order": "antiferromagnetic", "kind_of_order_is_decided_in_this_method": true, "net_moment_μB_per_formula_unit": 0.0, "site_moments_μB": {"Co": [0.89, -0.89]}, "with_spin_orbit": {"sizes_of_spin_moments_μB": {"Co": 0.88}}, "without_it_on_the_same_k_points": {"sizes_of_spin_moments_μB": {"Co": 0.88}}, "list_of_orders": [{"order": "the ground state's order (spins opposed in none of the Co–Co pairs at 3.24 Å and all at 4.05 Å)", "energy_meV_per_magnetic_atom": -17.3}, {"order": "spins opposed in none of the Co–Co pairs at 3.24 Å and 2/3 at 4.05 Å", "energy_meV_per_magnetic_atom": -12.7}, {"order": "spins opposed in none of the Co–Co pairs at 3.24 Å and 1/3 at 4.05 Å", "energy_meV_per_magnetic_atom": -6.2}, {"order": "parallel spins", "energy_meV_per_magnetic_atom": 0}, {"order": "spins opposed in all of the Co–Co pairs at 3.24 Å and none at 4.05 Å (0.5 μB on Co)", "energy_meV_per_magnetic_atom": 30}]}, "ground_state": {"method": "r²SCAN", "program": "dft", "energy_above_hull_meV_per_atom": 22}, "notes_on_the_results": {"notes": ["By their coarse meshes of k-points, the list's energies can be several meV off.", "Spins are parallel out to 3.24 Å, and opposed in all of the Co–Co pairs at 4.06 Å and in all at 5.19 Å. The spins form alternating (100) layers, 2.0 to 4.1 Å apart.", "This is the lowest state found from 11 collinear starts. The list's distances and energies, per Co, are from rougher runs with fewer k-points, on the structure relaxed from parallel spins. With the two compared states relaxed and with the full k-points, this state lies 15.1 meV per Co below parallel spins. The list leaves out the state without moments, which lies at +31."]}}